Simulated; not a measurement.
{"formula": "Ti2AuAl2", "space_group": "P4/mbm", "property": "Bader charges", "method": {"name": "r²SCAN, with Bader's analysis of the density", "program": "our DFT code", "known_error": "In our tests on over 100 crystals, our DFT code's and VASP's mean charges of an element differed by 0.01 e in the median, and by about 0.3 e at most, in perchlorates, where our DFT code's match a calculation with all the electrons."}, "notes": ["A Bader charge is not an oxidation state: in a salt it's usually smaller, and in an alloy it also counts how the atoms share the space.", "Our own script averages the atoms' charges, and gives any maximum of the density on a bond between two like atoms of a non-metal or metalloid to those atoms.", "Electrons between the atoms, as in an electride, count as an atom's unless the density has a maximum there.", "The values leave out spin–orbit coupling."], "caution": "Some of these results are doubtful; see the notes after them.", "values": {"mean_charges_e": {"Ti": 1.15, "Au": -2.93, "Al": null}, "mean_basin_volumes_Å3": {"Ti": 12.4, "Au": 31.5, "Al": 12.4}, "electrons_outside_the_atoms_per_formula_unit": null}, "structure": {"cell": {"a": 6.422, "c": 4.026}, "sites": [["Ti", "4g", 0.1581, 0.6581, 0], ["Au", "2b", 0, 0, 0.5], ["Al", "4h", 0.361, 0.861, 0.5]], "relaxed_in": "r²SCAN", "starting_structure": "a calculated one from the Alexandria database"}, "ground_state": {"method": "r²SCAN", "program": "our DFT code", "energy_above_hull_meV_per_atom": 75, "magnetic_order": "none"}, "notes_on_the_results": {"notes": ["The density has maxima away from the nuclei, whose 0.44 electrons per formula unit belong to no atom.", "Some are so faint that a small change of the density could remove them. Al has +0.53 e with them and about +0.31 without, so its charge is not settled.", "The basins leave out 2% of the cell, where the density is under 0.001 electrons per bohr³ or belongs to no atom."]}, "run_times": {"this_property": ["Our DFT code, r²SCAN single point with Bader charges (10 atoms, 512 k-points): 43 s on 4 vCPUs (AMD EPYC)."]}}